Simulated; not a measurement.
{"formula": "Rb2SrP2O7", "space_group": "C2/c", "property": "relaxed structure and formation energy", "method": {"name": "r²SCAN", "program": "dft", "known_error": "On oxides and halides in our tests, it missed measured formation enthalpies by 0.07 eV per atom and volumes by 1% on average. Its competing phases and elements may have used any of our builds. Put on one zero, their energies agreed within 0.13 meV per atom in nine of ten, but about one magnetic run in fifty ended in another state."}, "notes": ["A learned potential took the relaxation's first steps, and DFT finished it. No distortion of lower symmetry was looked for, except any that an order of spins or orbitals brings, so the crystal may be unstable against one.", "The hull is built from a list of measured and predicted phases of these elements, in the same method. Most of those were relaxed by a learned potential and then loosely by DFT, which in a few left the potential's cell as it was.", "A label such as O1 counts that element's sites, in the structure's order.", "The formation energy is relative to bcc Rb, fcc Sr (ferromagnetic in r²SCAN, unlike the real metal; the moments lower that metal by about 8 meV per Sr atom), black P (measured enthalpies usually start from red P or else from white P, which lies higher) and O₂ molecules.", "Our list of phases has no other structure of this formula, so none was compared.", "The gap in r²SCAN is typically 20 to 30% too narrow, by our tests."], "values": {"formation_energy_eV_per_atom": -2.722, "energy_above_hull_meV_per_atom": 0, "cohesive_energy_eV_per_atom": 5.22, "band_gap_eV": 5.53, "gap_is_direct": true, "least_direct_gap_eV": 5.53, "density_g_per_cm3": 3.68, "volume_Å3_per_atom": 16.26, "magnetic_order": "none", "dimensions_of_bonding": 3, "is_polar": false, "nearest_neighbours_Å": {"P–O": 1.51, "Sr–O": 2.48, "Rb–O": 2.86}, "neighbours": {"Rb": "10 O at 2.86 to 3.35 Å [1 more O at 3.53 Å]", "Sr": "6 O (2 at 2.48, 2 at 2.49 and 2 at 2.50 Å) [SrO₆ octahedron, angles 86 to 94°]", "P": "4 O (1 at 1.51, 2 at 1.52 and 1 at 1.64 Å)", "O1": "2 P at 1.64 Å (130° apart) and 2 Rb at 3.09 Å", "O2, O3 and O4": "1 P at 1.51 to 1.52 Å, 1 Sr at 2.48 to 2.50 Å and 3 Rb at 2.86 to 3.35 Å"}, "shortest_distances_of_other_pairs_Å": {"Rb–P": 3.38, "Rb–Sr": 3.88, "Rb–Rb": 3.91}, "lowest_mixture_of_other_formulas": [{"formula": "Rb5P3O10", "space_group": "C2/c", "share_of_atoms": 0.5, "formation_energy_eV_per_atom": -2.433, "structure_is_by_analogy": true}, {"formula": "Sr2P2O7", "space_group": "Pnma", "share_of_atoms": 0.306, "formation_energy_eV_per_atom": -3.023, "structure_is_from": "the Materials Project"}, {"formula": "RbSrPO4", "space_group": "Pnma", "share_of_atoms": 0.194, "formation_energy_eV_per_atom": -2.874, "structure_is_by_analogy": true}], "energy_above_that_mixture_meV_per_atom": -23}, "measured": ["Measured at an unlisted temperature: a = 10.270 Å, b = 5.867 Å, c = 13.461 Å and β = 106.59° (Izvestiya Akademii Nauk SSSR, Neorganicheskie Materialy 27, 2370, 1991; COD 1535723). The relaxed volume is 0.4% larger. In the measured cell, the relaxed fractional coordinates put every atom within 0.05 Å of its measured place.", "Measured: volume 16.19 Å³/atom (diffraction)."], "structure": {"cell": {"a": 10.293, "b": 5.884, "c": 13.477, "beta": 107.02}, "sites": [["Rb", "8f", 0.149, 0.2182, 0.6664], ["Sr", "4c", 0.25, 0.25, 0], ["P", "8f", 0.0268, 0.2743, 0.3648], ["O", "4e", 0, 0.1575, 0.25], ["O", "8f", 0.1007, 0.5023, 0.8643], ["O", "8f", 0.115, 0.3058, 0.1234], ["O", "8f", 0.1103, 0.0943, 0.4357]], "relaxed_in": "r²SCAN", "before_relaxation": {"source": "a measured one from the Crystallography Open Database", "space_group": "C2/c", "cell": {"a": 10.27, "b": 5.867, "c": 13.461, "beta": 106.59}, "sites": [["Rb", "8f", 0.1479, 0.2166, 0.6677], ["Sr", "4c", 0.25, 0.25, 0], ["P", "8f", 0.0264, 0.275, 0.3635], ["O", "4e", 0, 0.154, 0.25], ["O", "8f", 0.101, 0.498, 0.866], ["O", "8f", 0.112, 0.301, 0.122], ["O", "8f", 0.113, 0.101, 0.436]]}}, "notes_on_the_results": {"notes": ["Through its 6 O, Sr shares corners with 6 P. Through its 4 O, P shares corners with 3 Sr and 1 P (P–O–P 130°). That count leaves out Rb.", "The relaxed crystal is itself among the listed phases, one from the Materials Project, and the Materials Project or the COD lists a sample in its space group.", "No moments survive from a start with parallel spins.", "The band gap is direct, at Γ."]}, "run_times": {"relaxation_and_ground_state": ["The learned potential PET-MAD, first guess at the structure, which DFT may not use (24 atoms): 15 s on 4 vCPUs (AMD EPYC).", "r²SCAN single point, 2 runs (24 atoms): 9 s (30 k-points, spin-polarised) and 11 s (120 k-points) on 16 vCPUs (AMD EPYC).", "r²SCAN relaxation (24 atoms, 30 k-points, 6 steps): 13 s on 16 vCPUs (AMD EPYC).", "r²SCAN single point with band energies (24 atoms, 30 k-points, bands at 64 k-points): 13 s on 16 vCPUs (AMD EPYC).", "r²SCAN single point with band energies (24 atoms, 30 k-points, bands at 5 k-points): 18 s on 4 vCPUs (AMD EPYC).", "Together these used 14 vCPU-minutes."]}}